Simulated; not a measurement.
{"film": "amorphous In–Ga oxide (In:Ga = 3:1)", "defect": "one added H", "method": "Plane-wave PAW DFT in VASP 6.6.1, with the potentials In_d, Ga_d_GW, Zn, O and H, at 450 eV, in a periodic amorphous cell of about 72 metal atoms, made self-consistent at the one k-point (¼, ¼, ¼). Each run begins with a rough one in PBEsol, which in a charged cell gives a BRMIX warning, as it starts from neutral atoms. Every run is a single point at a structure that r²SCAN relaxed in our DFT code, in a cell that a learned potential had quenched. A defect's structure is a minimum from a search about one site. It needn't be the lowest there, nor its charge the stable one. The cell has one defect for about 100 O, and a uniform background cancels any charge. Its O are matched to the perfect film's by the least movement, which also names any vacant site, and a distance from the defect is from the nearest of that site and its H. r²SCAN and LAK are meta-GGAs, and HSE06 is a screened hybrid. A shift is a core electron's binding energy, as XPS sees it, less its element's mean in the perfect cell. An initial-state shift has no hole, and is that of the depth of r²SCAN's 1s level, for the metals too. A shift with the hole comes from the cost in total energy of taking an electron from one atom's O 1s, In 3d, Ga 2p or Zn 2p shell and out of the cell, while the valence electrons relax, without spin, and the atoms and the other core electrons are held. That cost less the 1s level's depth is set against its mean over eight O, or two atoms of that metal, drawn at random from the perfect cell, and the difference is added to the initial-state shift. A defect's cell is aligned with the perfect one on the levels of the half of the atoms that lie furthest from the defect. The atoms described are any hydroxyl's O, the nearest metal to any H on metal and, where electrons are trapped, the nearby metal or pair of metals whose spheres gain most s electrons in r²SCAN. Beside an H, those must also match the metals that hold the electrons in our DFT code. If that leaves no O or no metal, the most changed one is added, which is that within 4 Å whose 1s level the defect moves most, up or down. In, Ga and Zn count as bonded to O within 2.65, 2.35 and 2.5 Å, and to H within 2.45, 2.2 and 2.25, and H to O within 1.3.", "film's_making": "The film is modelled by 8 cubic, periodic and stoichiometric cells of 180 atoms, with no surface and no hydrogen of their own. A learned potential cooled each from a melt, at 10 K/ps from 1,900 to 700 K, at no pressure. r²SCAN relaxed the cells to zero pressure, though a cube keeps a shear stress of about 1 GPa, and aged them: it put a vacancy (neutral, and +2) or a proton at each O, or a hydride beside each metal atom, relaxed, undid that and relaxed again, and kept any form that was over 0.04 eV lower with no O–O or metal–metal bond. A wider search can still find lower ones. A sputtered or ALD film isn't made so, and its structure may differ.", "known_errors": "An initial-state shift can have the wrong sign beside a defect: in our first 450 or so defects, r²SCAN's hole added 0.4 to 1.0 eV at a hydroxyl, and took 0.3 to 1.0 eV from a metal with trapped electrons, 0.2 ± 0.1 from a hydride's metal and 0.1 ± 0.2 from an O beside a vacancy. Beside a charged defect that was alone, with no free carriers, the shifts would be roughly 0.2 eV higher for each positive charge and lower for each negative one, which can be 100% of them, and that isn't added. The few drawn atoms leave the zero of the shifts with a hole unsure by about 0.04 eV, or 8% of a shift of 0.5 eV. In five defects' cells, a cutoff of 600 eV or four k-points moved r²SCAN's shifts by at most 0.01 eV, or 2% of their mean size. Between gases, such shifts were within about 5% of those of PySCF with all electrons, though each metal had only two or three gases. No larger cell was tried, and no second code has repeated a film.", "lab_check": "Against hydroxyls' measured O 1s shifts in eight crystalline hydroxides and oxyhydroxides, r²SCAN's were 14% (0.16 eV) off on average, mostly too small, which passes our bar of 25%. LAK's and HSE06's were 12% off. In amorphous InGaZnO₄, ZnGa₂O₄ and ZnAl₂O₄, seven separations of O 1s from a metal's line, less the same in that metal's own oxide, were 92% (0.23 eV) off in r²SCAN, which misses that bar, though the sources themselves scatter by 0.1 to 0.3 eV. The shifts of metal–metal bonds in GaSe and InSe had the right sign and were 33% too small, but are too few for a test. No shift at a vacancy or a hydride was checked.", "series": "XPS shifts: added H atoms in amorphous In–Ga oxide (In:Ga = 3:1)", "cell": {"name": "cell 2, site 144", "atoms_with_no_defect": "In54 Ga18 O108", "side_Å": 13.36, "film's_density_g/cm³": 6.51}, "charge": "−1", "hydrogen_is": "a hydroxyl", "atoms_within_4_Å_of_the_defect_or_described_below,_by_their_numbers_in_this_cell,_xyz_in_Å": "H 180: 0.00 0.00 0.00; O 93: -0.53 0.34 0.73; O 147: 0.10 0.90 -2.20; Ga 65: -0.75 -1.03 2.06; Ga 59: 0.95 1.83 1.42; O 81: 1.95 0.28 1.66; In 13: -2.52 0.40 -0.73; O 144: -0.79 -2.02 -1.66; Ga 66: 0.27 -0.84 -2.66; O 89: 1.87 -1.35 -1.76; O 155: 0.93 2.79 -0.13; O 109: -0.14 -2.63 1.37; In 48: 2.94 -0.63 0.01; In 8: 0.86 -3.10 -0.88; O 75: -2.08 2.55 -0.62; In 43: 1.72 2.19 -2.06; O 153: 3.17 1.09 -1.14; O 151: 2.38 -2.60 0.60; O 86: -2.55 -1.01 2.31; O 112: -2.35 0.19 -2.81; Ga 61: -0.61 3.58 -0.63; O 175: -0.11 2.50 2.78; O 95: -0.08 -0.89 3.73; In 34: -3.89 -1.61 0.76", "about_this_form": ["In r²SCAN this form's highest filled level lies over the conduction edge or within 0.3 eV of it, so in a larger cell the band may take its electrons.", "Its H is bonded as at charge +1, and metals nearby trap the two further electrons. Except in Ga-rich films with no In, such forms nearly always lie over their site's form at +1 in HSE06, even with the Fermi level at the conduction edge.", "The film doesn't go back once this defect is undone, so its changes include a lasting rearrangement."], "atoms": [{"line": "O 1s of atom 93", "is": "a hydroxyl's O", "neighbours_(and_how_many_O_each_metal_has)": "Ga at 1.92 Å (4 O), Ga at 2.22 Å (5 O), In at 2.47 Å (4 O); H at 0.969 Å", "from_the_defect_Å": 0.97, "in_the_perfect_film": "Ga at 1.84 Å (4 O), Ga at 1.98 Å (5 O), In at 2.08 Å (6 O)", "moved_from_there_Å": 0.15, "initial-state_shift_in_r²SCAN_eV": 1.37, "of_which_the_change_from_the_perfect_film_eV": 1.32, "shift_with_the_hole_eV": {"r²SCAN": 2.0, "LAK": 2.09, "HSE06": 1.98}}, {"line": "In 3d of atom 13", "is": "a metal with a share of the trapped electrons", "neighbours": "O at 2.10, 2.17, 2.20 and 2.47 Å; nearest metal In at 2.86 Å", "from_the_defect_Å": 2.66, "in_the_perfect_film": "O at 2.08, 2.08, 2.10, 2.28, 2.32 and 2.33 Å; nearest metal Ga at 3.01 Å", "moved_from_there_Å": 0.86, "s_electrons_gained_in_r²SCAN": 0.16, "initial-state_shift_in_r²SCAN_eV": 0.26, "of_which_the_change_from_the_perfect_film_eV": 0.2, "shift_with_the_hole_eV": {"r²SCAN": -0.48, "LAK": -0.51, "HSE06": -0.56}}, {"line": "In 3d of atom 34", "is": "a metal with a share of the trapped electrons", "neighbours": "O at 2.12, 2.14, 2.16 and 2.27 Å; nearest metal In at 2.86 Å", "from_the_defect_Å": 4.28, "in_the_perfect_film": "O at 2.06, 2.07, 2.11, 2.14 and 2.24 Å; nearest metal In at 3.20 Å", "moved_from_there_Å": 0.27, "s_electrons_gained_in_r²SCAN": 0.08, "initial-state_shift_in_r²SCAN_eV": 0.43, "of_which_the_change_from_the_perfect_film_eV": 0.42, "shift_with_the_hole_eV": {"r²SCAN": -0.17, "LAK": -0.22, "HSE06": -0.22}}], "other_atoms_within_4_Å": {"columns": "the atom (and its neighbours), its distance from the defect in Å, its initial-state shift in r²SCAN, and the change in that from the perfect film, in eV", "rows": ["O 147 (In2Ga, was In3Ga) 2.38 -0.13 -0.45", "Ga 65 (4 O) 2.42 -0.01 0.20", "Ga 59 (5 O) 2.51 -0.12 0.07", "O 81 (In2Ga) 2.58 -0.23 0.12", "O 144 (In2Ga, was In3Ga) 2.74 0.08 -0.33", "Ga 66 (4 O) 2.80 -0.25 -0.30", "O 89 (In3Ga) 2.90 0.02 -0.27", "O 155 (InGa2) 2.94 0.01 -0.06", "O 109 (In3Ga) 2.97 0.29 -0.33", "In 48 (6 O) 3.01 -0.21 -0.11", "In 8 (6 O) 3.34 0.20 -0.41", "O 75 (In2Ga) 3.35 -0.12 -0.53", "In 43 (6 O) 3.46 -0.25 -0.29", "O 153 (In2Ga) 3.54 -0.49 -0.16", "O 151 (In4) 3.58 0.08 -0.31", "O 86 (In2Ga) 3.58 -0.26 -0.11", "O 112 (In2Ga) 3.67 -0.19 0.17", "Ga 61 (4 O) 3.69 0.21 -0.17", "O 175 (InGa2, was InGa3) 3.74 -0.09 -0.25", "O 95 (InGa2) 3.84 -0.15 0.01"]}, "initial-state_shifts_in_r²SCAN_of_the_cell's_107_O_other_than_a_hydroxyl's": {"mean_change_from_the_perfect_film_of_the_13_within_4_Å_eV": -0.19, "greatest_eV": {"here": 0.95, "at_the_same_sites_in_the_perfect_film": 0.83}, "number_over_+0.8_eV": {"here": 2, "at_the_same_sites_in_the_perfect_film": 1}}, "rough_addition_to_the_shifts_beside_the_defect_if_it_were_alone,_with_no_background_or_free_carriers,_as_a_point_charge_in_the_film's_calculated_static_permittivity_eV": -0.17, "mean_seconds_for_one_hole_on_16_vCPUs,_with_the_last_two_starting_from_r²SCAN's_orbitals": {"the start in PBEsol": 308, "r²SCAN": 502, "LAK": 784, "HSE06": 2828}, "run_times": ["r²SCAN ground state, with core levels and field gradients, in VASP, 2 runs (180 to 181 atoms): 739 to 885 s each on 16 vCPUs (AMD EPYC).", "single points with a core hole in r²SCAN, then LAK, then HSE06, in VASP, 3 runs (181 atoms): 3,427 to 5,151 s each on 16 vCPUs (AMD EPYC, Intel Xeon).", "LAK ground state, with core levels and field gradients, in VASP (181 atoms): 1,175 s on 16 vCPUs (AMD EPYC).", "HSE06 ground state, with core levels and field gradients, in VASP (181 atoms): 3,719 s on 16 vCPUs (AMD EPYC)."]}